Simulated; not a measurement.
{"formula": "Mn2PdPt", "space_group": "I4/mmm", "property": "electric field gradients and quadrupole couplings", "method": {"name": "r²SCAN", "program": "our DFT code", "known_error": "These runs use our DFT code's usual PAW data, as the ground state did."}, "notes": ["The gradients are for atoms at rest. Vzz is the tensor's principal value of largest size. A coupling is the size of eQVzz/h, for the isotope's tabulated quadrupole moment Q (Stone, IAEA, INDC(NDS)-0833, 2021).", "Spin–orbit coupling is left out, which can move the gradients at and beside Pt. In our tests it moved some heavy elements' by next to nothing, and Bi's in Bi₂Se₃ by over half.", "We haven't compared a gradient at Pt with measurement, so the known error doesn't cover it.", "The gradients are those of the magnetic state, whose order, uneven filling of the orbitals or slight distortion can give a site a gradient or an asymmetry that the structure's symmetry forbids. Where it makes a site's atoms differ, the largest is given. An NQR line leaves out the hyperfine field of that order, which would split it.", "The remaining notes are on the crystal's structure and ground state.", "r²SCAN can give a metal moments that are too large, or that the real one lacks, and can choose the wrong order.", "r²SCAN's large moments on Mn made several metals' volumes over 5% too large in our tests."], "caution": "Some of these results are doubtful; see the notes after them.", "values": {"sites": {"Mn": {"Vzz_1e21_V_per_m2": -1.5, "asymmetry": 0.0, "isotope": "55Mn", "quadrupole_coupling_size_MHz": 12.0, "highest_NQR_line_MHz": 3.6}, "Pd": {"Vzz_1e21_V_per_m2": 5.35, "asymmetry": 0.0, "isotope": "105Pd", "quadrupole_coupling_size_MHz": 85.4, "highest_NQR_line_MHz": 25.6}, "Pt": {"Vzz_1e21_V_per_m2": 10.7, "asymmetry": 0.0, "Vzz_axis": "along c"}}}, "structure": {"cell": {"a": 4.026, "c": 7.25}, "sites": [["Mn", "4d", 0, 0.5, 0.25], ["Pd", "2a", 0, 0, 0], ["Pt", "2b", 0, 0, 0.5]], "relaxed_in": "r²SCAN", "starting_structure": "a calculated one from the Materials Project"}, "ground_state": {"method": "r²SCAN", "program": "our DFT code", "energy_above_hull_meV_per_atom": 0, "magnetic_order": "antiferromagnetic"}, "notes_on_the_results": {"notes": ["By Löwdin's projections in our DFT code, Pt's d orbitals hold 9.18 electrons, and dxy + dx²−y² − (dxz + dyz)/2 − dz² is 0.00, with z along the axis of Vzz. These counts move charge from anions to cations, so they compare only between sites with like neighbours, and to about 0.03 electron. A positive imbalance makes Vzz more positive, but uneven p orbitals, which aren't counted, often outweigh it.", "The gradient at Pd and Pt is what is left of large parts that cancel. In our repeats of gradients over 0.3 × 10²¹ V/m² that passed our other checks, our DFT code's and VASP's sizes differed by over a quarter at 3 of 36 sites of Pd.", "At Mn and Pd, a coarser mesh of k-points may change the gradient by up to a quarter, or by 0.04 × 10²¹ V/m² where it is small.", "The remaining notes are on the crystal's structure and ground state.", "The crystal's relaxation began in space group Fm-3m with 4 atoms in the primitive cell, and didn't keep that symmetry.", "Against the structure on which the magnetic orders were first compared, the lowest one's relaxation strains the crystal by up to 15.3%."]}, "run_times": {"this_property": ["Our DFT code, r²SCAN single point with electric field gradients (8 atoms, 3,200 k-points, spin-polarised): 50 s on 16 vCPUs (Intel Xeon).", "Our DFT code, r²SCAN single point with electric field gradients on a coarser k-mesh as a check (8 atoms, 1,452 k-points, spin-polarised): 3.2 min on 4 vCPUs (Intel Xeon).", "Our DFT code, r²SCAN single point (8 atoms, 720 k-points, spin-polarised): 34 s on 4 vCPUs (AMD EPYC).", "Together these used 29 vCPU-minutes."]}}